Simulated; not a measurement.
{"formula": "Ac2ZnTiO6", "space_group": "P4mm", "property": "relaxed structure and formation energy", "method": {"name": "r²SCAN", "program": "dft", "known_error": "On oxides and halides in our tests, it missed measured formation enthalpies by 0.07 eV per atom and volumes by 1% on average."}, "notes": ["The values with spin–orbit coupling rest on a further run, with no atom moved. All the others leave it out.", "The hull is built from a list of measured and predicted phases of these elements, in the same method. Most of those were relaxed by a learned potential and then loosely by DFT, which in a few left the potential's cell as it was.", "In our tests the cohesive energies of 22 transition metals missed by 0.4 eV per atom on average, and a compound carries its elements' errors in proportion.", "A label such as O1 counts that element's sites, in the structure's order.", "Actinium has no stable isotope, so this crystal is radioactive.", "The gap in r²SCAN is typically 20 to 30% too narrow, by our tests."], "structure": {"cell": {"a": 5.662, "c": 3.987}, "sites": [["Zn", "1a", 0, 0, 0], ["Ac", "2c", 0.5, 0, 0.4889], ["Ti", "1b", 0.5, 0.5, 0.9888], ["O", "1a", 0, 0, 0.5027], ["O", "1b", 0.5, 0.5, 0.5047], ["O", "4d", 0.2611, 0.2611, 0.0086]], "relaxed_in": "r²SCAN", "before_relaxation": {"source": "a calculated one from the Alexandria database", "space_group": "P4mm", "cell": {"a": 5.694, "c": 4.082}, "sites": [["Zn", "1a", 0, 0, 0], ["Ac", "2c", 0.5, 0, 0.4636], ["Ti", "1b", 0.5, 0.5, 0.979], ["O", "1a", 0, 0, 0.5107], ["O", "1b", 0.5, 0.5, 0.5192], ["O", "4d", 0.2617, 0.2617, 0.0325]]}}, "values": {"formation_energy_eV_per_atom": -3.23, "energy_above_hull_meV_per_atom": 21, "cohesive_energy_eV_per_atom": 6.25, "band_gap_eV": 2.22, "gap_is_direct": false, "least_direct_gap_eV": 2.99, "density_g_per_cm3": 8.62, "volume_Å3_per_atom": 12.78, "magnetic_order": "none", "formation_energy_with_spin_orbit_eV_per_atom": -3.224, "band_gap_with_spin_orbit_eV": 2.21, "least_direct_gap_with_spin_orbit_eV": 2.98, "dimensions_of_bonding": 3, "is_polar": false, "nearest_neighbours_Å": {"Ti–O": 1.91, "Zn–O": 1.98, "Ac–O": 2.77}, "neighbours": {"Zn": "6 O (1 at 1.98, 1 at 2.00 and 4 at 2.09 Å) [ZnO₆ octahedron]", "Ac": "12 O (4 at 2.77, 4 at 2.83 and 4 at 2.88 Å) [AcO₁₂ cuboctahedron]", "Ti": "6 O (4 at 1.91, 1 at 1.93 and 1 at 2.06 Å) [TiO₆ octahedron]", "O1": "2 Zn at 1.98 and 2.00 Å (180° apart) and 4 Ac at 2.83 Å", "O2": "2 Ti at 1.93 and 2.06 Å (180° apart) and 4 Ac at 2.83 Å", "O3": "1 Ti at 1.91 Å, 1 Zn at 2.09 Å (Ti–O–Zn 177°) and 4 Ac (2 at 2.77 and 2 at 2.88 Å)"}, "shortest_distances_of_other_pairs_Å": {"Zn–Ac": 3.44, "Ac–Ti": 3.46, "Zn–Zn": 3.99, "Ac–Ac": 3.99, "Ti–Ti": 3.99}, "lowest_mixture_of_other_formulas": [{"formula": "Ac2TiO5", "space_group": "Pnma", "share_of_atoms": 0.8, "formation_energy_eV_per_atom": -3.641, "structure_is_by_analogy": true}, {"formula": "ZnO", "space_group": "P6_3mc", "share_of_atoms": 0.2, "formation_energy_eV_per_atom": -1.636, "structure_is_from": "the Materials Project"}], "energy_above_that_mixture_meV_per_atom": 10}, "notes_on_the_results": {"notes": ["DFT reaches this structure both by itself and after a learned potential has taken the relaxation's first steps. No distortion of lower symmetry was looked for, except any that an order of spins or orbitals brings, so the crystal may be unstable against one.", "The crystal's structure is within 0.1 Å of space group P4/mmm.", "Through its 6 O, Zn shares faces with 8 Ac, and corners with 2 Zn (Zn–O–Zn 180°) and 4 Ti. Through its 12 O, Ac shares faces with 4 Zn, 6 Ac and 4 Ti, and corners with 12 Ac. Through its 6 O, Ti shares faces with 8 Ac, and corners with 4 Zn and 2 Ti (Ti–O–Ti 180°).", "The formation energy is relative to hcp Zn, fcc Ac, ω-Ti (lower in r²SCAN than its usual form) and O₂ molecules.", "The crystal lies 21 meV per atom above another structure of this formula, one from our own calculations in space group Fm-3m. That structure has a formation energy of −3.251 eV per atom and 12.7 Å³ per atom, and is listed with 10 atoms in its primitive cell. On its own mesh of k-points, that structure's gap is 3.3 eV in r²SCAN.", "No moments survive from a start with parallel spins.", "The band gap is indirect, from R to X. The least direct gap lies at R."]}, "run_times": {"relaxation_and_ground_state": ["The learned potential PET-MAD, first guess at the structure, which DFT may not use (10 atoms): 13 s on 4 vCPUs (AMD EPYC).", "r²SCAN single point, 3 runs (10 atoms): from 10 s (48 k-points) to 34 s (72 k-points, spin-polarised) on 4 vCPUs (Intel Xeon), summing to 77 s.", "r²SCAN relaxation, 3 runs (10 atoms): from 56 s (300 k-points, 2 steps) to 2.0 min (72 k-points, 13 steps) on 4 vCPUs (Intel Xeon), summing to 4.3 min.", "r²SCAN single point with band energies, 2 runs (10 atoms, 72 k-points): 20 s (bands at 23 k-points) and 40 s (bands at 72 k-points) on 4 vCPUs (Intel Xeon).", "r²SCAN+SOC single point with band energies (10 atoms, 48 k-points, bands at 11 k-points): 58 s on 4 vCPUs (Intel Xeon).", "Together these used 31 vCPU-minutes."]}}